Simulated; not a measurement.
{"property": "energy of a planar fault", "host": "TiAl", "host_structure": "L1₀", "fault": "superlattice intrinsic stacking fault on (1 1 1), with a shift of 1/6[1 1 -2]", "series": ["The superlattice intrinsic stacking fault on (1 1 1), with a shift of 1/6[1 1 -2] in L1₀ crystals", "Planar faults in L1₀ TiAl"], "definition": "The energy is the excess over the perfect crystal, for each unit of the fault's area.", "method": "r²SCAN in our DFT code, with plane waves and PAW, in a periodic cell of 20 atoms with no vacuum, and one fault in its 23 Å. The learned potential PET-MAD relaxed 4 shaken starts, and 4 in cells doubled in the plane. r²SCAN relaxed the ideal structure, the potential's lowest and a shake of the best, with the atoms and the cell's third vector free. No atom was added or removed. The plane waves faded out smoothly about a cutoff of 360 eV, with Gaussian smearing of 0.2 eV, and energies are taken to zero width. It was relaxed on 15×8×2 k-points, and its energy is on 29×17×4. Our DFT code's search for lower electronic states ran on each final structure, and included magnetic ones. PBEsol, RPBE and LDA repeated it as single points on r²SCAN's structures, at 330, 330 and 330 eV. The structures were scaled by 0.994 for PBEsol, 1.012 for RPBE and 0.984 for LDA, which brings the pure host to that functional's own volume. As one of a random few per cent, r²SCAN's single points were repeated in VASP 6.6.1, at 520 eV and from our DFT code's moments, on the coarser mesh and with our DFT code's change to the finer one added. There is no spin–orbit coupling, and no vibration or temperature. Neighbours are listed out to 3.43 Å, or to 1.22 times the nearest one's distance if that is more.", "known_errors": "This method missed its check against measurements. On 15 faults in eight ordered metals the median error was 41% (57 mJ/m²), 13 were too high, seven of them twofold or more, and only 52 of 75 pairs were in the right order. Cells half as long again moved 14 faults' energies by 1.2 mJ/m² (0.5%) on average, and at most by 9 (2.5%). A search with about three times the starts changed none of 19 boundaries drawn at random. A metal's expansion is an estimate, corrected by the finer mesh's stress and a guessed stiffness, and can differ by 0.05 Å from its relaxed structure's.", "fault_energy_mJ_per_m2": {"r2SCAN": 197, "PBEsol": 164, "RPBE": 171, "LDA": 165, "r2SCAN in VASP": 197}, "agreement": "The methods agree on the sign. They span 33, or 18% of their mean size.", "at_the_fault_r2SCAN": {"energy_for_each_cell_of_the_plane_meV": 171.0, "area_of_that_cell_ang2": 13.9, "on_the_coarser_mesh_mJ_per_m2": 198, "expansion_along_the_normal_ang": -0.02, "nearest_inequivalent_atoms": [{"element": "Al", "height_ang": -3.47, "neighbours_ang": "1 Al at 2.803, 2 Al at 2.812, 1 Al at 2.820, 2 Ti at 2.820, 2 Ti at 2.836, 4 Ti at 2.849", "bader_charge_e": -0.68}, {"element": "Al", "height_ang": -1.16, "neighbours_ang": "1 Al at 2.781, 1 Al at 2.803, 2 Al at 2.812, 2 Ti at 2.835, 2 Ti at 2.846, 2 Ti at 2.851, 2 Ti at 2.862", "bader_charge_e": -0.76}, {"element": "Al", "height_ang": 1.12, "neighbours_ang": "1 Al at 2.781, 1 Al at 2.803, 2 Al at 2.812, 2 Ti at 2.835, 2 Ti at 2.846, 2 Ti at 2.851, 2 Ti at 2.862", "bader_charge_e": -0.77}, {"element": "Ti", "height_ang": 1.16, "neighbours_ang": "1 Ti at 2.795, 2 Ti at 2.812, 2 Al at 2.820, 1 Ti at 2.825, 2 Al at 2.835, 2 Al at 2.846, 2 Al at 2.851", "bader_charge_e": 0.73}, {"element": "Al", "height_ang": 3.43, "neighbours_ang": "1 Al at 2.803, 2 Al at 2.812, 1 Al at 2.820, 2 Ti at 2.820, 2 Ti at 2.836, 4 Ti at 2.849", "bader_charge_e": -0.68}, {"element": "Ti", "height_ang": 3.46, "neighbours_ang": "1 Ti at 2.782, 1 Ti at 2.795, 2 Ti at 2.812, 2 Al at 2.836, 2 Al at 2.841, 2 Al at 2.849, 2 Al at 2.862", "bader_charge_e": 0.72}]}, "starts_on_the_coarser_mesh_r2SCAN": [{"start": "the ideal structure", "atoms": 20, "energy_mJ_per_m2": 198, "sideways_move_from_the_ideal_ang": 0.03, "ended": "as the one given"}, {"start": "the potential's lowest", "atoms": 20, "energy_mJ_per_m2": 198, "sideways_move_from_the_ideal_ang": 0.03}, {"start": "a shake of the best", "atoms": 20, "energy_mJ_per_m2": 198, "sideways_move_from_the_ideal_ang": 0.03}], "perfect_crystal_r2SCAN": {"space_group": "P4/mmm (123)", "unstrained_cell_to_which_the_indices_refer": {"a_ang": 3.977, "b_ang": 3.977, "c_ang": 4.062, "alpha": 90.0, "beta": 90.0, "gamma": 90.0}, "bulk_modulus_at_fixed_shape_and_sites_GPa": 121, "atoms": [{"element": "Ti", "neighbours_ang": "4 Ti at 2.812, 8 Al at 2.843", "bader_charge_e": 0.76}, {"element": "Al", "neighbours_ang": "4 Al at 2.812, 8 Ti at 2.843", "bader_charge_e": -0.76}]}, "structure_r2SCAN": {"space_group": "P2/m (10)", "cell_ang": [[2.812, 0.0, 0.0], [0.0, 4.941, 0.0], [0.0, 2.084, 23.098]], "atoms_ang": ["Ti 0.000 3.354 1.169", "Al 1.406 0.883 1.168", "Ti 0.000 1.750 3.477", "Al 1.406 4.225 3.483", "Ti 0.000 5.105 5.799", "Al 1.406 2.637 5.785", "Ti 0.000 3.524 8.088", "Al 1.406 1.045 8.113", "Ti 0.000 1.936 10.389", "Al 1.406 4.398 10.422", "Ti 0.000 3.513 12.734", "Al 1.406 5.993 12.700", "Ti 0.000 1.926 15.034", "Al 1.406 4.404 15.010", "Ti 0.000 5.286 17.324", "Al 1.406 2.813 17.338", "Ti 0.000 3.699 19.646", "Al 1.406 6.165 19.640", "Ti 0.000 2.095 21.954", "Al 1.406 4.566 21.955"]}, "notes_on_the_results": {"doubts": ["For 1 of the structures r²SCAN's search found a state with moments on most atoms of an element, of up to 0.6 μB, and up to 1.8 meV an atom lower. The host isn't a magnet, so that was taken as the functional's error, and the state without spin is given."]}, "run_times": ["r²SCAN relaxation of the perfect crystal, in our DFT code (2 atoms): 26 s on 8 vCPUs (AMD EPYC).", "a search of a boundary's structures on the learned potential PET-MAD (20 atoms): 29 s on 16 vCPUs (Intel Xeon).", "r²SCAN relaxation of a fault, with single points of it and of the perfect crystal, in our DFT code (20 atoms): 1,190 s on 16 vCPUs (AMD EPYC).", "PBEsol search for the perfect crystal's volume, in our DFT code (2 atoms): 9 s on 8 vCPUs (AMD EPYC).", "PBEsol single points on r²SCAN's structures, in our DFT code (20 atoms): 86 s on 16 vCPUs (AMD EPYC).", "RPBE search for the perfect crystal's volume, in our DFT code (2 atoms): 12 s on 8 vCPUs (AMD EPYC).", "RPBE single points on r²SCAN's structures, in our DFT code (20 atoms): 120 s on 16 vCPUs (AMD EPYC).", "LDA search for the perfect crystal's volume, in our DFT code (2 atoms): 6 s on 8 vCPUs (AMD EPYC).", "LDA single points on r²SCAN's structures, in our DFT code (20 atoms): 85 s on 16 vCPUs (AMD EPYC)."]}